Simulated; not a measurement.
{"formula": "Ca2ZnAsP", "space_group": "Cmc2_1", "property": "piezoelectric response", "method": {"name": "r²SCAN, from the Berry phases and stresses of strained cells, the Born charges and the vibrations at Γ, at 0 K", "program": "dft", "known_error": "In our tests of r²SCAN on three crystals like wurtzite, d₃₃ was 2 to 20% from the measured one, and a soft crystal's coefficients, or those whose electrons' and atoms' parts largely cancel, can be much further off."}, "notes": ["The coefficients are the independent ones of one domain, in Voigt's notation, with x along a and y in the plane of a and b. e is for a held strain, and d for a free crystal. Both change sign in the inverted crystal.", "The remaining notes are on the crystal's structure and ground state.", "The gap in r²SCAN is typically 20 to 30% too narrow, by our tests."], "values": {"largest_longitudinal_e_C_per_m2": 1.05, "largest_longitudinal_d_pC_per_N": 28.3, "largest_shear_d_pC_per_N": 38.2, "size_of_hydrostatic_d_pC_per_N": 8.4, "largest_longitudinal_g_mV_m_per_N": 149, "largest_thickness_coupling_k2_percent": 10.4, "largest_shear_thickness_coupling_k2_percent": 17.0, "largest_clamped_film_e31f_C_per_m2": 1.33, "largest_harvesting_figure_GPa": 10.8, "e_C_per_m2": {"e15": -0.08, "e24": -0.38, "e31": -0.04, "e32": -0.69, "e33": 1.05}, "d_pC_per_N": {"d15": -1.8, "d24": -11.3, "d31": -1.7, "d32": -18.2, "d33": 28.3}, "elastic_constants_GPa": {"C11": 134, "C12": 38.0, "C13": 31.0, "C22": 95.1, "C23": 39.1, "C33": 64.2, "C44": 33.6, "C55": 44.2, "C66": 43.4}}, "structure": {"cell": {"a": 4.141, "b": 15.839, "c": 6.933}, "sites": [["Ca", "4a", 0, 0.0289, 0], ["Ca", "4a", 0, 0.1999, 0.3196], ["Zn", "4a", 0, 0.4071, 0.1498], ["As", "4a", 0, 0.1711, 0.7435], ["P", "4a", 0, 0.4391, 0.7925]], "relaxed_in": "r²SCAN", "starting_structure": "a calculated one from the Open Quantum Materials Database"}, "ground_state": {"method": "r²SCAN", "program": "dft", "energy_above_hull_meV_per_atom": 5, "magnetic_order": "none"}, "notes_on_the_results": {"notes": ["The longitudinal e is largest in size along c, at +1.05 C/m². Of that, +0.22 comes from the electrons with the atoms held, and +0.83 from the atoms' shifts.", "A plate's most nearly longitudinal thickness vibration has a coupling k² of up to 10.4%, with the plate's normal along c. Along it, the static permittivity with the cell held is 16.7, and the stiffness against stretching is 64 GPa. A shear thickness vibration's k² is up to 17.0%, with the normal along (x, y, z) = (0.00, 0.52, 0.86). Its motion is along (x, y, z) = (0.00, 0.75, −0.66), with an e of 0.80 C/m² in size and a stiffness at zero field of 20.8 GPa. The static permittivity along that normal is 16.9.", "In a film that its substrate holds in the plane, the transverse coefficient e₃₁,f, which is the charge on its faces for a stretch in the plane, is up to 1.33 C/m² in size, with the film's normal along c. With that normal, e₃₁,f is −1.33 C/m² for a stretch along (x, y, z) = (0.00, 1.00, 0.00), against −0.55 for one across that. Of the −1.33, −0.15 comes from the electrons with the atoms held, and −1.18 from the atoms' shifts. The harvesting figure e₃₁,f²/ε is up to 10.8 GPa, with the normal along c, where the film's relative permittivity is 18.7.", "In size, the largest longitudinal d is 28.3 pC/N, along c. The largest voltage coefficient g of a plate with electrodes on its faces, which is d over the free crystal's permittivity, both along its normal, is 149 mV m/N, along c. The largest shear coefficient of any cut is 38.2 pC/N in size, with the field along (x, y, z) = (0.00, 0.55, 0.84), and the shear in a plane that contains the field. The hydrostatic coefficient, which is the polarisation that an equal pressure on all sides gives, is 8.4 pC/N in size. For a field along the polar axis, in whichever sense gives the larger result, the least of the three principal strain coefficients is −18.2 pC/N."]}, "run_times": {"this_property": ["r²SCAN DFPT Γ-point phonons, permittivity and Born charges with their ground state (10 atoms, 135 k-points, further k-points of its own for the field's response): 50 s on 16 vCPUs (AMD EPYC).", "r²SCAN single point with Berry-phase polarisation (10 atoms, 320 k-points): 21 s on 4 vCPUs (AMD EPYC).", "r²SCAN single point with Berry-phase polarisation, 6 runs (10 atoms, 320 k-points): 8 to 17 s each on 16 vCPUs (AMD EPYC), summing to 73 s.", "Together these used 34 vCPU-minutes."]}}